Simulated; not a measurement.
{"formula": "CaAgBi", "space_group": "P6_3mc", "property": "Pockels effect", "method": {"name": "r²SCAN perturbation theory for χ⁽²⁾, the Raman tensors and the Born charges, and r²SCAN+rVV10 finite displacements for the vibrations at Γ, in a clamped cell at 0 K and at low optical frequency", "program": "The DFT code, with our own scripts for combining those by Veithen, Gonze and Ghosez's formula", "known_error": "The error of these figures isn't known, since our tests against measurement counted no such run."}, "caution": "Some of these results are doubtful; see the notes after them.", "structure": {"cell": {"a": 4.826, "c": 7.761}, "sites": [["Ca", "2a", 0, 0, 0], ["Ag", "2b", "1/3", "2/3", 0.1828], ["Bi", "2b", "1/3", "2/3", 0.7842]], "relaxed_in": "r²SCAN+rVV10", "starting_structure": "a calculated one from the Materials Project"}, "values": {"largest_r_pm_per_V": null, "largest_n3r_pm_per_V": null, "largest_n3r_over_the_permittivity_along_the_field_pm_per_V": null}, "ground_state": {"method": "r²SCAN+rVV10", "program": "dft", "energy_above_hull_meV_per_atom": 0, "magnetic_order": "none"}, "notes_on_the_results": {"notes": ["This run failed a check, so its figures are only in these notes, as calculated, and aren't given as values. In r²SCAN+rVV10 the gap is only 0.09 eV, under our limit of 0.3 eV, below which a response of third order may be far off. In r²SCAN+rVV10 the least direct gap is only 0.12 eV, under our limit of 0.7 eV, below which a response of third order depends strongly on the gap, and may not be converged. In r²SCAN+rVV10 the gap is only 0.09 eV, under our limit of 0.1 eV, below which the response to a field may not be converged.", "The electrons' response keeps r²SCAN's own gap, which is about 0.1 eV on its k-mesh, though a mesh can miss the band edges. The cell is clamped, as above its acoustic resonances, so the part that a piezoelectric strain adds is left out.", "r in pm/V, with its electrons' and its ions' parts in brackets, and x along a and z along c: r₃₃ = +145 (+141, +3.62), r₁₃ = +76.4 (+75.6, +0.73), r₅₁ = +74.2 (+73.2, +0.96), and symmetry gives the rest.", "The largest coefficient for any polarisation of the light and direction of the field is 145 pm/V, for light polarised along c and a field along c. The clamped permittivity along that field is 31.5.", "Of that coefficient, taken as positive, the electrons give +141 pm/V and the ions +3.62. The ions' largest parts come from the vibrations at 80 cm⁻¹ (+8.75 pm/V, with its kinetic energy 69% on Ag and 30% on Bi) and 132 cm⁻¹ (−5.13 pm/V, with 88% on Ca and 11% on Bi).", "The electrons' refractive index n at low frequency is 4.756 for light polarised across c and 4.833 along it. A field E changes the refractive index n by −n³rE/2.", "The product n³r reaches 16319 pm/V, for about the same light and field as r.", "The ratio of n³r to the clamped permittivity along the field reaches 521 pm/V, for light polarised at θ = 20° from z, at any φ, and a field at θ = 24° and at the light's φ. There n is 4.823, the clamped permittivity is 31.1, and r is 144 pm/V, of which the electrons give +141 pm/V and the ions +3.25. The ions' largest parts come from the vibrations at 80 cm⁻¹ (+7.41 pm/V, with its kinetic energy 69% on Ag and 30% on Bi) and 132 cm⁻¹ (−4.42 pm/V, with 88% on Ca and 11% on Bi).", "Spin–orbit coupling, which this response leaves out, closes the crystal's calculated gap, and if it closes the real one these values don't hold.", "The remaining notes are on the crystal's structure and ground state.", "In r²SCAN+rVV10, a gap as narrow as this crystal's is often half the real one, or less."]}, "run_times": {"this_property": ["r²SCAN DFPT Raman tensors and χ⁽²⁾ with their ground state (6 atoms, 75 k-points, 600-point k-mesh for the density and further k-points of its own for the field's response): 7.2 min on 16 vCPUs (AMD EPYC).", "r²SCAN+rVV10 finite-difference Γ-point phonons with their ground state (6 atoms, 320 k-points): 34 s on 16 vCPUs (AMD EPYC).", "r²SCAN DFPT permittivity and Born charges with their ground state (6 atoms, 320 k-points, 1,352-point k-mesh for the density and further k-points of its own for the field's response): 51 s on 16 vCPUs (AMD EPYC).", "Together these used 2.3 vCPU-hours."]}}